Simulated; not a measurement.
{"formula": "Sr5MnS6", "space_group": "C2/m", "property": "Bader charges", "method": {"name": "r²SCAN+rVV10, with Bader's analysis of the density", "program": "our DFT code", "known_error": "In our tests on over 100 crystals, our DFT code's and VASP's mean charges of an element differed by 0.01 e in the median, and by about 0.3 e at most, in perchlorates, where our DFT code's match a calculation with all the electrons."}, "notes": ["A Bader charge is not an oxidation state: in a salt it's usually smaller, and in an alloy it also counts how the atoms share the space.", "Our own script averages the atoms' charges, and gives any maximum of the density on a bond between two like atoms of a non-metal or metalloid to those atoms.", "The remaining notes are on the crystal's structure and ground state.", "Without a U, the gap in r²SCAN+rVV10 of a compound with moments on an open d shell can be several times too narrow.", "r²SCAN+rVV10 can choose the wrong magnetic order, or give one to a crystal that really has none."], "values": {"mean_charges_e": {"Sr": 1.51, "Mn": 1.3, "S": -1.48}, "mean_basin_volumes_Å3": {"Sr": 18.5, "Mn": 13.8, "S": 33.4}}, "structure": {"cell": {"a": 7.214, "b": 12.503, "c": 7.204, "beta": 109.49}, "sites": [["Sr", "2a", 0, 0, 0], ["Sr", "4g", 0, 0.3324, 0], ["Sr", "4h", 0, 0.1664, 0.5], ["Mn", "2d", 0, 0.5, 0.5], ["S", "4i", 0.2661, 0, 0.7366], ["S", "8j", 0.2378, 0.3421, 0.7396]], "relaxed_in": "r²SCAN+rVV10", "starting_structure": "a calculated one from the Alexandria database"}, "ground_state": {"method": "r²SCAN+rVV10", "program": "our DFT code", "energy_above_hull_meV_per_atom": 72, "magnetic_order": "antiferromagnetic"}, "notes_on_the_results": {"notes": ["The remaining notes are on the crystal's structure and ground state.", "The spins lie 7.2 Å or more apart and hardly couple, so they would be paramagnetic at all but the lowest temperatures."]}, "run_times": {"this_property": ["Our DFT code, r²SCAN+rVV10 single point with Bader charges (24 atoms, 60 k-points, spin-polarised): 41 s on 16 vCPUs (AMD EPYC)."]}}